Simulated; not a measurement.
{"formula": "Cs2PdBi2", "space_group": "Cmcm", "property": "band gap under pressure", "method": {"name": "r²SCAN+rVV10, from cells of slightly less and more volume with the shape and atoms relaxed, at 0 K", "program": "dft", "known_error": "In our tests of r²SCAN on nine mostly stiff crystals without moments, the gap's dE/d ln V was on average 1.0 eV from the measured one and its dE/dP 7 meV per GPa, though a soft crystal's error per GPa can be many times that."}, "notes": ["The slopes leave out spin–orbit coupling, which can change them."], "caution": "Some of these results are doubtful; see the notes after them.", "values": {"gap_slope_with_pressure_meV_per_GPa": -1.6, "gap_slope_with_log_volume_eV": 0.03, "least_direct_gap_slope_with_log_volume_eV": null, "hydrostatic_bulk_modulus_GPa": 16.4}, "structure": {"cell": {"a": 7.584, "b": 15.172, "c": 6.929}, "sites": [["Cs", "4c", 0, 0.1933, 0.25], ["Cs", "4c", 0, 0.6081, 0.25], ["Pd", "4a", 0, 0, 0], ["Bi", "8g", 0.195, 0.8986, 0.25]], "relaxed_in": "r²SCAN+rVV10", "starting_structure": "a calculated one from the Materials Project"}, "ground_state": {"method": "r²SCAN+rVV10", "program": "dft", "energy_above_hull_meV_per_atom": 0, "band_gap_eV": 0.8, "band_gap_with_spin_orbit_eV": 0.71, "magnetic_order": "none"}, "notes_on_the_results": {"notes": ["With 2% less and more volume (steps of 0.02 in ln V), and the shape and atoms relaxed, the pressure changes by +0.34 and −0.31 GPa, which is a bulk modulus of 16.4 GPa. Each 1% of volume changes a by 0.56%, b by 0.16% and c by 0.27%.", "The r²SCAN+rVV10 gap changes by −3 meV when squeezed and by −2 meV when stretched, so dE/d ln V is 0.03 eV and dE/dP is −1.6 meV per GPa. The two sides differ, so that slope is rough.", "The least direct gap changes by −20 meV when squeezed and by +11 meV when stretched. Those make no single slope. The squeezed side alone gives a dE/d ln V of 1.00 eV and the stretched side 0.53, and neither counts as a result.", "A slope of under 1 eV in the volume is within the method's error, so even its sign is unsure.", "The remaining notes are on the crystal's structure and ground state.", "Spin–orbit coupling narrows the gap in r²SCAN+rVV10 little, if at all. In our tests on such compounds of Pb, Bi or Po, that gap was typically 20 to 30% narrower than HSE06's, which may itself be too wide."]}, "run_times": {"this_property": ["r²SCAN+rVV10 relaxation in a fixed cell, 6 runs (10 atoms, 90 k-points): from 9 s (1 step) to 25 s (4 steps) on 16 vCPUs (AMD EPYC), summing to 1.7 min.", "r²SCAN+rVV10 single point with band energies, 3 runs (10 atoms, bands at 33 k-points): from 10 s to 11 s (both of those: 72 k-points) on 16 vCPUs (AMD EPYC), summing to 31 s.", "Together these used 36 vCPU-minutes."]}}